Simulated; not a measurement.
{"material": "amorphous SiO₂/largely crystalline HfO₂ with an oxide layer of 75% Yb and 25% Ta", "family": "dipole layers between amorphous silica and largely crystalline hafnia", "design": {"dopant": "Yb", "codopant": "Ta", "share": 25}, "added_cations_1e14_per_cm2": {"Ta": 1.81, "Yb": 5.44}, "method": "Learned potentials made this structure. NEP89 quenched the two films, and PET-MAD relaxed them, and then, with every mass set to 25 u, melted the middle of the stack at 5000 K, held it at 3200 K for 4.5 ps, cooled it to 1400 K in 9 ps and then to 100 K, and relaxed it. r²SCAN in VASP at 420 eV (PAW, Γ point, dipole correction) then relaxed it for up to 12 steps, towards 0.12 eV/Å. Atoms tagged 0 stayed where the potentials put them, and those tagged 2 moved as one body. A threshold shift is the vacuum step of a blank, which is the same stack with a layer of HfO₂, less this stack's. The learned potential is poor for open 4f shells, so it melted Lu in place of Yb, and only the DFT relaxation tells the two apart. There Yb is trivalent, with its 4f electrons held in the core, so their levels are left out of the gap. Our DFT code has no PAW file of Eu, Gd or Yb with 4f in the core, so VASP calculated these cells. The undoped ones are our DFT code's.", "check_against_measurements": "This method missed its check: for six elements, differences between mean shifts were 0.32 V off, where 0.25 was allowed and predicting no change gives 0.44. That supports a large change's direction, and not its size. The other quantities are unchecked. No measured shift was compared for Yb.", "limits": "There is no silicon channel, gate metal or fixed charge, and the layer was put at the interface by hand. The potentials have no explicit long-range electrostatics. PET-MAD's energies favour large dipoles more than r²SCAN's do, so it probably exaggerates differences between layers. The slab's free faces can set its gap. The melt's height is fixed by an assumed volume for each oxide, which the added thickness mostly repeats.", "note": "This is one small glass. Its step scatters from glass to glass by 0.6 to 1.2 V, depending on the layer, so only the mean of many is a prediction. A state's shares are of its weight inside VASP's PAW spheres, and another division would give other shares.", "zero_of_the_shifts": "The blank only adds HfO₂ to HfO₂, which should shift nothing, yet its vacuum step lies 0.26 ± 0.05 V from that of the stack with no layer, for an unknown cause. So the zero of these shifts is unsure by about that much, and those from the blank were mostly more negative than the measured ones.", "threshold_shift_of_all_cells_V": {"mean": 0.003, "standard_error": 0.075, "cells": 128, "mean_from_the_stack_with_no_layer": 0.268}, "r2SCAN": {"vacuum_step_hafnia_less_silica_eV": -1.76, "slab_gap_eV": 3.998, "highest_filled_state_shares": {"O": 0.94, "Si": 0.0, "Hf": 0.06, "Yb": 0.0, "Ta": 0.0}, "lowest_empty_state_shares": {"O": 0.13, "Si": 0.0, "Hf": 0.22, "Yb": 0.03, "Ta": 0.63}, "threshold_shift_V": 1.012, "largest_force_left_eV_per_angstrom": 1.275, "dopants": {"Ta": {"effective_coordination_number": 5.37, "oxygen_bond_angstrom": 1.959, "share_of_its_oxygens_on_Si": 0.0, "share_of_its_oxygens_on_Hf": 1.0}, "Yb": {"effective_coordination_number": 5.05, "oxygen_bond_angstrom": 2.199, "share_of_its_oxygens_on_Si": 0.72, "share_of_its_oxygens_on_Hf": 0.4}}, "Si_O_Si_bridges": 36, "oxygens_on_one_Si": 24, "O_O_bonds": 0}, "structure_from_the_learned_potentials": {"cell_angstrom": [10.5, 10.5, 29.0], "elements": "O Si Si O Si Si O O O O O O O O Si Si O Si O O Si O Si O O O O O O O O O Si Si Si Si O Si O O O O O O O O O Si Si Si O O Si O Si Si Si O O Si O Si O O O O O O O O Si O O O O Hf O Hf Hf O O Hf O O Hf O O O O O O O O O Hf O O O O Hf Hf O Hf Hf Hf O O Hf O Hf O O Hf Hf Hf O Hf O Hf Hf O Hf O O O O O O O O O O O O Hf O O Hf O O Hf Hf O O Yb O O Yb O O Yb Ta O O Yb Yb O O O O Ta Yb O O O O", "tags": "0011110101001001111010101000011110000011100111111000010001011110000010012121122121112112222211121212122112222122222112121111111221211112222112121111111111111111111111", "positions_angstrom": [[3.792, 8.636, 7.6], [7.759, 6.128, 5.868], [9.858, 1.387, 9.481], [8.139, 8.676, 11.823], [10.391, 8.811, 8.903], [1.435, 9.916, 16.974], [2.529, 9.743, 5.671], [4.272, 5.312, 9.854], [0.84, 8.974, 7.475], [9.51, 7.45, 8.711], [9.82, 1.981, 8.003], [0.315, 0.647, 5.983], [0.274, 8.447, 10.478], [5.934, 2.507, 5.577], [5.158, 8.145, 8.342], [9.721, 8.232, 11.74], [5.239, 3.983, 13.75], [3.178, 1.161, 9.059], [10.401, 9.07, 12.931], [5.305, 6.587, 7.959], [2.068, 6.278, 15.027], [7.894, 6.068, 7.478], [4.255, 6.77, 10.784], [7.062, 10.428, 5.531], [6.375, 3.05, 9.629], [6.581, 5.103, 5.419], [7.075, 1.338, 7.729], [5.059, 8.904, 5.294], [7.426, 7.683, 5.458], [5.007, 8.047, 9.989], [5.734, 9.055, 12.963], [6.292, 0.447, 10.143], [7.861, 3.572, 10.303], [0.003, 4.905, 6.006], [1.467, 10.311, 6.756], [2.9, 5.617, 5.8], [6.392, 8.9, 7.599], [5.436, 4.038, 5.885], [5.038, 6.132, 12.04], [7.307, 7.14, 13.944], [8.685, 2.174, 10.284], [0.161, 3.307, 5.853], [8.515, 2.015, 5.68], [7.3, 4.061, 11.71], [10.131, 4.196, 14.261], [0.671, 1.772, 10.359], [2.956, 2.662, 9.79], [4.801, 2.402, 13.921], [6.095, 1.51, 8.98], [7.073, 1.446, 6.111], [10.377, 5.223, 7.605], [4.625, 1.343, 8.309], [3.629, 8.592, 5.965], [8.618, 4.83, 9.58], [6.535, 8.962, 5.96], [9.963, 1.967, 6.383], [4.356, 5.309, 8.224], [0.027, 9.557, 17.796], [9.2, 5.596, 5.285], [1.581, 3.126, 10.589], [3.268, 0.054, 10.2], [7.259, 8.642, 13.237], [9.701, 10.275, 9.198], [1.372, 5.433, 5.332], [4.016, 4.548, 5.213], [2.956, 5.472, 7.426], [5.168, 4.098, 7.5], [2.117, 0.875, 7.83], [8.36, 5.095, 15.934], [3.246, 7.139, 5.393], [9.157, 5.873, 8.458], [5.849, 1.516, 14.767], [4.404, 7.34, 23.787], [4.826, 1.888, 12.356], [0.907, 10.155, 23.742], [4.514, 2.63, 18.622], [6.639, 10.415, 17.3], [0.906, 3.535, 22.252], [4.407, 8.786, 22.265], [0.672, 2.832, 16.194], [6.158, 4.95, 21.77], [2.559, 4.934, 19.644], [8.734, 6.43, 18.639], [7.996, 9.348, 19.928], [4.406, 3.534, 22.254], [4.195, 0.702, 18.969], [9.332, 1.424, 18.719], [6.158, 10.2, 21.78], [0.906, 4.9, 23.727], [7.904, 10.154, 23.741], [7.908, 4.901, 23.727], [2.656, 4.948, 21.771], [9.648, 3.8, 17.942], [0.87, 1.42, 13.456], [2.674, 10.034, 19.658], [7.904, 2.096, 23.783], [7.821, 2.442, 16.664], [7.904, 7.341, 23.785], [1.07, 9.671, 15.45], [6.155, 6.196, 23.357], [4.267, 7.41, 17.276], [4.404, 2.094, 23.785], [0.906, 8.788, 22.267], [0.834, 2.368, 18.32], [7.495, 6.685, 17.046], [2.657, 2.42, 21.97], [9.656, 7.674, 21.975], [7.906, 8.787, 22.266], [9.655, 10.2, 21.785], [6.129, 9.849, 19.23], [6.155, 7.673, 21.974], [2.655, 10.201, 21.782], [9.655, 6.195, 23.357], [9.654, 0.953, 23.366], [2.656, 6.196, 23.357], [8.09, 3.764, 20.091], [9.708, 5.002, 19.676], [0.906, 2.096, 23.781], [9.862, 10.234, 19.701], [6.155, 0.949, 23.364], [2.677, 4.812, 14.768], [10.312, 0.037, 14.179], [4.377, 8.949, 20.08], [1.127, 0.96, 19.798], [0.832, 3.667, 20.057], [6.111, 3.616, 18.044], [3.595, 6.153, 18.515], [9.655, 2.421, 21.971], [4.41, 10.152, 23.739], [3.362, 2.203, 14.589], [4.407, 4.9, 23.727], [0.932, 6.374, 16.195], [6.047, 8.033, 18.053], [1.912, 0.865, 17.4], [1.666, 3.104, 14.167], [9.657, 4.948, 21.769], [6.154, 2.421, 21.97], [7.905, 3.536, 22.252], [2.656, 7.674, 21.975], [4.223, 3.705, 20.178], [7.308, 0.669, 15.641], [2.656, 0.951, 23.364], [8.008, 9.759, 14.274], [0.906, 7.341, 23.786], [9.531, 6.386, 14.384], [1.985, 3.624, 12.16], [1.191, 6.628, 13.722], [1.199, 5.885, 11.646], [3.425, 7.185, 15.353], [9.104, 1.562, 14.943], [4.903, 10.372, 11.491], [9.385, 3.402, 15.836], [0.877, 6.095, 19.278], [0.925, 4.486, 10.095], [0.045, 7.4, 17.745], [5.25, 3.9, 11.497], [6.574, 1.428, 19.432], [2.57, 8.89, 17.673], [2.657, 3.41, 18.206], [9.734, 6.648, 12.099], [7.677, 2.638, 18.613], [5.267, 6.094, 14.182], [5.654, 6.265, 16.282], [8.928, 7.677, 16.224], [0.913, 8.914, 20.143], [2.762, 7.126, 11.091]]}, "structure_after_r2SCAN": {"cell_angstrom": [10.5, 10.5, 29.0], "elements": "O Si Si O Si Si O O O O O O O O Si Si O Si O O Si O Si O O O O O O O O O Si Si Si Si O Si O O O O O O O O O Si Si Si O O Si O Si Si Si O O Si O Si O O O O O O O O Si O O O O Hf O Hf Hf O O Hf O O Hf O O O O O O O O O Hf O O O O Hf Hf O Hf Hf Hf O O Hf O Hf O O Hf Hf Hf O Hf O Hf Hf O Hf O O O O O O O O O O O O Hf O O Hf O O Hf Hf O O Yb O O Yb O O Yb Ta O O Yb Yb O O O O Ta Yb O O O O", "tags": "0011110101001001111010101000011110000011100111111000010001011110000010012121122121112112222211121212122112222122222112121111111221211112222112121111111111111111111111", "positions_angstrom": [[3.792, 8.636, 7.6], [7.759, 6.128, 5.868], [9.881, 1.388, 9.48], [8.35, 8.639, 11.81], [10.415, 8.816, 8.9], [1.948, 9.936, 16.724], [2.529, 9.743, 5.671], [4.299, 5.301, 9.857], [0.84, 8.974, 7.475], [9.534, 7.439, 8.761], [9.82, 1.981, 8.003], [0.315, 0.647, 5.983], [0.418, 8.484, 10.442], [5.934, 2.507, 5.577], [5.158, 8.145, 8.342], [9.936, 8.228, 11.73], [5.4, 3.826, 13.704], [3.186, 1.134, 9.045], [10.59, 9.027, 12.966], [5.305, 6.587, 7.959], [2.47, 6.193, 14.963], [7.894, 6.068, 7.478], [4.366, 6.746, 10.799], [7.062, 10.428, 5.531], [6.376, 2.991, 9.643], [6.581, 5.103, 5.419], [7.075, 1.338, 7.729], [5.059, 8.904, 5.294], [7.426, 7.683, 5.458], [5.121, 8.025, 10.002], [5.96, 9.005, 12.895], [6.291, 0.367, 10.112], [7.859, 3.548, 10.304], [0.003, 4.905, 6.006], [1.467, 10.311, 6.756], [2.9, 5.617, 5.8], [6.392, 8.9, 7.599], [5.436, 4.038, 5.885], [5.107, 6.06, 12.053], [7.574, 7.13, 13.983], [8.714, 2.166, 10.31], [0.161, 3.307, 5.853], [8.515, 2.015, 5.68], [7.27, 4.056, 11.689], [10.562, 4.201, 14.167], [0.713, 1.769, 10.339], [3.002, 2.65, 9.753], [4.975, 2.252, 13.872], [6.094, 1.461, 8.981], [7.073, 1.446, 6.111], [10.377, 5.223, 7.605], [4.625, 1.343, 8.309], [3.629, 8.592, 5.965], [8.601, 4.805, 9.559], [6.535, 8.962, 5.96], [9.963, 1.967, 6.383], [4.356, 5.309, 8.224], [0.51, 9.635, 17.483], [9.2, 5.596, 5.285], [1.646, 3.104, 10.573], [3.271, 0.021, 10.175], [7.472, 8.616, 13.226], [9.719, 10.275, 9.216], [1.372, 5.433, 5.332], [4.016, 4.548, 5.213], [2.956, 5.472, 7.426], [5.168, 4.098, 7.5], [2.117, 0.875, 7.83], [8.721, 5.122, 15.727], [3.246, 7.139, 5.393], [9.157, 5.873, 8.458], [6.022, 1.335, 14.67], [4.619, 7.036, 23.469], [4.892, 1.781, 12.304], [1.122, 9.85, 23.424], [4.383, 2.276, 18.187], [7.157, 10.668, 17.343], [1.121, 3.23, 21.934], [4.622, 8.482, 21.947], [0.887, 2.434, 15.934], [6.373, 4.645, 21.453], [2.804, 4.772, 19.337], [9.041, 6.31, 18.397], [8.353, 8.964, 19.668], [4.62, 3.229, 21.936], [4.636, 0.518, 18.972], [9.662, 1.284, 18.32], [6.373, 9.895, 21.463], [1.12, 4.595, 23.409], [8.119, 9.849, 23.424], [8.123, 4.596, 23.409], [2.871, 4.644, 21.453], [10.138, 3.761, 17.598], [1.144, 1.414, 13.184], [3.012, 9.88, 19.393], [8.118, 1.792, 23.465], [8.093, 2.502, 16.441], [8.118, 7.036, 23.468], [1.653, 9.925, 15.19], [6.37, 5.891, 23.039], [4.666, 7.251, 17.133], [4.619, 1.79, 23.467], [1.121, 8.483, 21.95], [1.046, 2.216, 18.079], [7.903, 6.753, 16.792], [2.872, 2.115, 21.652], [9.871, 7.369, 21.658], [8.121, 8.482, 21.948], [9.87, 9.895, 21.468], [6.471, 9.687, 19.137], [6.37, 7.368, 21.656], [2.87, 9.896, 21.465], [9.87, 5.89, 23.039], [9.869, 0.648, 23.048], [2.87, 5.891, 23.039], [8.328, 3.501, 19.714], [9.936, 4.818, 19.365], [1.121, 1.792, 23.464], [10.116, 10.119, 19.415], [6.37, 0.644, 23.046], [2.945, 4.679, 14.71], [10.658, 0.109, 14.078], [4.63, 8.683, 19.779], [1.373, 0.774, 19.562], [1.038, 3.445, 19.791], [6.131, 2.886, 17.878], [3.958, 6.048, 18.425], [9.87, 2.116, 21.654], [4.625, 9.848, 23.421], [3.57, 2.084, 14.623], [4.622, 4.595, 23.41], [1.495, 6.372, 16.238], [6.422, 8.104, 17.671], [2.57, 0.792, 17.372], [1.923, 3.041, 14.072], [9.872, 4.644, 21.452], [6.369, 2.116, 21.653], [8.12, 3.231, 21.935], [2.871, 7.37, 21.657], [4.263, 3.316, 19.806], [7.605, 0.712, 15.491], [2.871, 0.646, 23.047], [8.204, 9.707, 14.264], [1.121, 7.036, 23.468], [9.918, 6.438, 14.306], [2.235, 3.642, 12.08], [1.553, 6.595, 13.7], [1.41, 5.856, 11.627], [3.891, 7.02, 15.203], [9.314, 1.566, 14.666], [4.901, 10.241, 11.455], [9.674, 3.37, 15.668], [1.109, 5.935, 19.19], [0.955, 4.459, 10.117], [0.504, 7.398, 17.711], [5.195, 3.814, 11.442], [7.388, 0.928, 19.685], [2.968, 8.815, 17.432], [2.703, 3.422, 17.806], [9.972, 6.638, 12.083], [7.843, 2.173, 18.444], [5.648, 5.898, 14.138], [6.056, 6.063, 16.243], [9.454, 7.694, 16.076], [1.121, 8.707, 19.782], [2.882, 7.159, 11.078]]}, "run_times": ["melt and quench of 2 cells with the learned potential PET-MAD, 64 runs (166 atoms): 2,061 to 5,567 s each on 4 vCPUs (AMD EPYC, Intel Xeon).", "r²SCAN relaxation in VASP, 128 runs (166 atoms): 935 to 7,889 s each on 16 vCPUs (AMD EPYC, Intel Xeon).", "HSE06 single point in VASP, 4 runs (166 atoms): 1,552 to 1,945 s each on 16 vCPUs (AMD EPYC)."]}